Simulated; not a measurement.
{"formula": "Cr2Ge2O7", "space_group": "C2/m", "property": "effective masses", "method": {"name": "r²SCAN+U without spin–orbit coupling or phonons, as the bare bands' conductivity masses, averaged over each edge's carriers at 300 K", "program": "The DFT code and BoltzTraP2 26.3.1"}, "notes": ["A carrier's mass is the harmonic mean over directions.", "The distance to the next band is the least at one k-point, among the states within 0.1 eV of the edge.", "The moments are held in their order, which a real crystal may have lost at 300 K. Another order, even of nearly the same energy, can halve or double a heavy mass.", "These masses can depend strongly on the U, and with the same U two codes differed by a quarter in one of our tests. Real carriers in such a crystal may hop as small polarons, which are left out.", "The remaining notes are on the crystal's structure and ground state.", "In our tests on oxides, the gap in r²SCAN with a U missed measured ones by 0.5 eV on average, and was about as often too wide as too narrow.", "r²SCAN+U can choose the wrong magnetic order, or give one to a crystal that really has none."], "caution": "Some of these results are doubtful; see the notes after them.", "values": {"electron_mass_mₑ": 2.0, "electron_masses_by_direction_mₑ": {"along b": 1.2, "at 23° from [101]": 1.4, "at 10° from [10−1]": 38}, "electron_density_of_states_mass_mₑ": 3.0, "effective_density_of_conduction_states_at_300_K_per_cm3": 1.3e+20, "distance_to_the_next_conduction_band_of_its_spin_eV": 0.24, "hole_mass_mₑ": 5.8, "hole_masses_by_direction_mₑ": {"along b": 2.6, "at 22° from the normal to the ab plane": 9.2, "at 12° from [10−1]": 43}, "hole_density_of_states_mass_mₑ": 9.2, "effective_density_of_valence_states_at_300_K_per_cm3": 7e+20, "distance_to_the_next_valence_band_of_its_spin_eV": 0.04}, "structure": {"cell": {"a": 6.117, "b": 8.573, "c": 4.868, "beta": 100.62}, "sites": [["Cr", "4g", 0, 0.3144, 0], ["Ge", "4i", 0.2485, 0, 0.3932], ["O", "2c", 0, 0, 0.5], ["O", "4i", 0.4208, 0, 0.7359], ["O", "8j", 0.2389, 0.1747, 0.2016]], "relaxed_in": "r²SCAN+U (U = 1 eV on Cr)", "starting_structure": "a calculated one from the Alexandria database"}, "ground_state": {"method": "r²SCAN+U", "program": "dft", "energy_above_hull_meV_per_atom": 111, "magnetic_order": "antiferromagnetic"}, "notes_on_the_results": {"notes": ["The magnetic cell is twice as large as the crystal's primitive cell. That folds the bands, so the next band can be the same one, brought from another wavevector."], "on_the_method": {"known_error": "We have no test on magnets or on bands as narrow as its holes', whose masses depend strongly on the functional and the U, and whose real carriers often hop as small polarons."}}, "run_times": {"this_property": ["r²SCAN+U single point with band energies, 5 runs (22 atoms, 180 k-points, spin-polarised): from 24 s (bands at 66 k-points) to 91 s (bands at 320 k-points) on 16 vCPUs, summing to 4.5 min.", "BoltzTraP2, band interpolation and Boltzmann transport (22 atoms, 16 bands, 439 irreducible k-points): 15 s on 4 vCPUs (AMD EPYC).", "Together these used 72 vCPU-minutes."]}}